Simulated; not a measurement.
{"formula": "Ca5Ge2Si", "space_group": "I4/mcm", "property": "Bader charges", "method": {"name": "r²SCAN, with Bader's analysis of the density", "program": "our DFT code", "known_error": "In our tests on over 100 crystals, our DFT code's and VASP's mean charges of an element differed by 0.01 e in the median, and by about 0.3 e at most, in perchlorates, where our DFT code's match a calculation with all the electrons."}, "notes": ["A Bader charge is not an oxidation state: in a salt it's usually smaller, and in an alloy it also counts how the atoms share the space.", "Our own script averages the atoms' charges, and gives any maximum of the density on a bond between two like atoms of a non-metal or metalloid to those atoms.", "Electrons between the atoms, as in an electride, count as an atom's unless the density has a maximum there."], "values": {"mean_charges_e": {"Ca": 1.32, "Ge": -1.96, "Si": -2.67}, "mean_basin_volumes_Å3": {"Ca": 16.4, "Ge": 38.8, "Si": 58.3}}, "structure": {"cell": {"a": 7.688, "c": 14.752}, "sites": [["Ca", "4c", 0, 0, 0], ["Ca", "16l", 0.1797, 0.6797, 0.1394], ["Ge", "8h", 0.3827, 0.8827, 0], ["Si", "4a", 0, 0, 0.25]], "relaxed_in": "r²SCAN", "starting_structure": "a calculated one from the Alexandria database"}, "ground_state": {"method": "r²SCAN", "program": "our DFT code", "energy_above_hull_meV_per_atom": 33, "magnetic_order": "none"}, "run_times": {"this_property": ["Our DFT code, r²SCAN single point with Bader charges (16 atoms, 200 k-points): 36 s on 4 vCPUs (Intel Xeon)."]}}